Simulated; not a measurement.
{"material": "ZrO2 with Yb on 18.8% of the cation sites and compensating vacancies on 4.69% of the O sites, stress-free", "series": ["ZrO2 with 6 X on cation sites and 3 anion vacancies, in a cell of 32 formula units, stress-free: the element X changes", "Fluorite oxides with 6 Yb on cation sites and 3 anion vacancies, in a cell of 32 formula units, stress-free: the host changes", "ZrO2 with 2n Yb on cation sites and n anion vacancies, in a cell of 32 formula units, stress-free: the number n changes"], "method": "Plane-wave PAW DFT in our DFT code, with static nuclei, in a neutral periodic cell of 32 formula units, Zr26Yb6O61. Structures were searched with the learned potential PET-MAD, which also proposed the steps, and relaxed on r²SCAN+rVV10's forces at the k-point (¼, ¼, ¼). Values in r²SCAN, PBEsol and LDA are each relaxed again in that functional, on its own lattice, and HSE06's are single points on the r²SCAN+rVV10 structures. Energies, gaps and charges are taken on four k-points that include Γ, after a search for lower electronic states, which also tries spin in the main method, and in the others if the gap is narrow. A gap is between the last filled and the first empty level there, a defect's included. The smooth cutoff is centred at 570 eV, or 510 eV in HSE06. The cell's edges are free and its angles held. The polar phase's long axis is a, its polar and spacer layers alternate along b, and its polar axis is c. Space groups are those of the pure oxides. The starting state was tested for a plateau by relaxing its atoms further, towards 0.001 eV/Å, and then its cell if they moved, and any fall of over 0.5 meV per formula unit was kept. The reversed states and any minimum on a route weren't tested so. The cations are in one fixed quasi-random arrangement. The 4f shell of Yb is held in the core. Coordinations are Hoppe's effective ones, with their weighted bond lengths. The dopants' and vacancies' sites aren't searched again in the reversed state, so it can differ in energy. Uniform reversal is a climbing elastic band on which the rows of anions along c are held in step, as is the ions' net shift along a and b. The atoms are otherwise free. A barrier is its top over the starting state. That top wasn't tested for a second unstable direction, so a lower way may lie beside it. The polarisation is half the charge that a reversal moves along c, by Berry phases. Those phases, and the images' and the reversed state's energies, are at (¼, ¼, ¼). The steepest slope is the field along c at which the band's own path would run downhill throughout. Nothing is relaxed in a field, so it only estimates the intrinsic coercive field. Real films switch by nuclei and moving walls, at lower fields.", "known_errors": ["The checks against measurements give mean differences, for r²SCAN+rVV10 unless another method is named. Our marks were set beforehand. A value's is in brackets, and changes between compositions or stresses have to be within 50% of their size, with 80% going the right way.", "The polarisation by the tetragonal route, against spontaneous ones inferred from Y-doped HfO2 films: 12% off on 3 values (mark 20%). This met our marks.", "That polarisation, against √3 times the remanent one of (111) HfO2 films with Ce, Y or Zr: 2.1 times as large on 5 values (mark 20%); the changes are 46% off; 2 of 2 go the right way. This missed our marks. A remanent value counts only the part of a film that is polar and switches.", "The steepest slope of a uniform reversal's energy against its polarisation, on the route where it's least, against the coercive fields along c of (111) HfO2 films with Ce, Y or Zr: 7.7 times as large on 5 values (mark 50%). This missed our marks. Films switch by nuclei and moving walls.", "Barriers have no measured values. Other dopants weren't checked, nor the effects of vacancies or strain.", "VASP's r²SCAN+rVV10 differs by 4% on 22 barriers (of 74 meV per formula unit on average).", "In undoped crystals, on 24 barriers (of 106 meV per formula unit on average), the differences from the RPA are 5% for r²SCAN+rVV10, 7% for r²SCAN, 5% for PBEsol, 9% for LDA and 12% for HSE06.", "The free path is searched twice, the second time harder, and the lower sound one is kept. ", "Our DFT code warns that the Berry phases' mesh is coarse, but 2×2×4 k-points changed 15 polarisations by 0.3% at most.", "Another quasi-random arrangement of the dopants changed 48 uniform barriers by 11% on average, and 37 meV per formula unit at most."], "doubts": ["Some of these results are doubtful; see the notes after them."], "starting_state": {"r²SCAN+rVV10": {"a_b_c_A": [5.228, 5.125, 5.136], "volume_per_cation_site_A3": 34.4, "by_element": {"Yb": {"coordination": 6.8, "bond_A": 2.272, "bader_charge_e": 2.22}, "Zr": {"coordination": 6.5, "bond_A": 2.137, "bader_charge_e": 2.68}, "O": {"coordination": 3.4, "bond_A": 2.156, "bader_charge_e": -1.36}}, "mean_anion_shifts_from_fluorite_A": {"tetragonal_along_a": 0.251, "polar_along_c": 0.17, "antipolar_along_c": 0.161}}, "gap_eV": {"r²SCAN+rVV10": 4.05, "HSE06": 5.12}}, "uniform_reversal": {"by the tetragonal structure": {"motion": "The threefold oxygens go back through their fluorite sites, and the same layers end polar.", "no_band_to_a_reversed_state": "In r²SCAN+rVV10 the reversed state distorted past our own limits for counting it as that phase, or changed its variant. It ended 0.35 Å rms from the pure polar phase, with 7 atoms over 0.7 Å from its sites, and 43% of the way to the antipolar phase.", "barrier_to_the_tetragonal_phase_meV_per_formula_unit": {"r²SCAN+rVV10": 2.6, "HSE06": 3.1}, "r²SCAN+rVV10": {"tetragonal_minimum": "yes", "anions'_mean_travel_against_the_cations_A": 0.172, "effective_charge_of_an_anion_over_that_travel_e": -2.01, "images": {"charge_switched_uC_per_cm2": [0.0, 3.8, 7.0, 13.6, 19.7, 25.6, 30.8], "energy_meV_per_formula_unit": [0.0, 1.6, 2.6, -1.6, -9.3, -19.0, -24.0], "largest_force_left_eV_per_A": 0.04}}, "top": {"r²SCAN+rVV10": {"a_b_c_A": [5.217, 5.127, 5.137], "volume_per_cation_site_A3": 34.35, "by_element": {"Yb": {"coordination": 6.9, "bond_A": 2.278, "bader_charge_e": 2.22}, "Zr": {"coordination": 6.4, "bond_A": 2.136, "bader_charge_e": 2.68}, "O": {"coordination": 3.4, "bond_A": 2.156, "bader_charge_e": -1.36}}, "mean_anion_shifts_from_fluorite_A": {"tetragonal_along_a": 0.23, "polar_along_c": 0.126, "antipolar_along_c": 0.118}}, "gap_eV": {"r²SCAN+rVV10": 4.03, "HSE06": 5.1}}}, "with the layers changing roles": {"motion": "The spacer layers turn polar as the polar ones turn into spacers. Halfway is the Pbcn structure, or the tetragonal one where the antipolar shift vanishes.", "no_band_to_a_reversed_state": "In r²SCAN+rVV10 the reversed state relaxed to a structure nearer to the tetragonal phase. It ended 0.22 Å rms from the pure tetragonal phase, with 2 atoms over 0.7 Å from its sites, and 16% of the way to the antipolar phase."}, "across the cation planes": {"motion": "The threefold oxygens go on through a plane of cations, by the Pbcm structure. That moves charge the opposite way to the other two routes.", "no_band_to_a_reversed_state": "In r²SCAN+rVV10 the reversed state relaxed to a structure nearer to the cubic phase. It ended 0.29 Å rms from the pure cubic phase, with 2 atoms over 0.7 Å from its sites, and 15% of the way to the polar phase."}}, "notes_on_the_results": {"doubts": ["The cell that is listed as the polar phase is strongly distorted, and lies 40% of the way to the tetragonal phase. The other energies count from it."]}, "run_times": ["tighter r²SCAN+rVV10 relaxations of the phases in our DFT code, 11 runs (93 atoms): 52 to 167 s each on 8 vCPUs (AMD EPYC, Intel Xeon).", "one route's r²SCAN+rVV10 relaxations and elastic bands in our DFT code, with starts and steps from PET-MAD, 3 runs (93 atoms): 448 to 1,220 s each on 8 vCPUs (AMD EPYC, Intel Xeon).", "r²SCAN+rVV10 single points in our DFT code, with a search for lower electronic states and Bader charges (93 atoms): 498 s on 16 vCPUs (AMD EPYC).", "the phases, bands and saddle relaxed again in r²SCAN, in our DFT code, with steps from PET-MAD (93 atoms): 311 s on 8 vCPUs (AMD EPYC).", "tighter r²SCAN relaxations of the phases in our DFT code (93 atoms): 204 s on 8 vCPUs (AMD EPYC).", "r²SCAN single points in our DFT code, with a search for lower electronic states (93 atoms): 215 s on 16 vCPUs (AMD EPYC).", "the phases, bands and saddle relaxed again in PBEsol, in our DFT code, with steps from PET-MAD (93 atoms): 197 s on 8 vCPUs (AMD EPYC).", "tighter PBEsol relaxations of the phases in our DFT code (93 atoms): 251 s on 8 vCPUs (Intel Xeon).", "PBEsol single points in our DFT code, with a search for lower electronic states (93 atoms): 127 s on 16 vCPUs (AMD EPYC).", "the phases, bands and saddle relaxed again in LDA, in our DFT code, with steps from PET-MAD (93 atoms): 225 s on 8 vCPUs (AMD EPYC).", "tighter LDA relaxations of the phases in our DFT code (93 atoms): 185 s on 8 vCPUs (Intel Xeon).", "LDA single points in our DFT code, with a search for lower electronic states (93 atoms): 127 s on 16 vCPUs (AMD EPYC).", "HSE06 single points in our DFT code, with a search for lower electronic states (93 atoms): 47 s on one H200.", "r²SCAN+rVV10 single points in our DFT code, with a search for lower electronic states and Berry phases (93 atoms): 264 s on 16 vCPUs (AMD EPYC).", "r²SCAN+rVV10 single points in our DFT code, with a search for lower electronic states (93 atoms): 134 s on 16 vCPUs (AMD EPYC)."]}